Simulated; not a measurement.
{"formula": "S4Br2O15", "space_group": "P1", "property": "spin–orbit splittings at the band edges", "method": {"name": "r²SCAN with spin–orbit coupling", "program": "dft", "known_error": "In our tests on 11 semiconductors with no atom heavier than tellurium, r²SCAN's split-off energies were typically 5% under the measured ones (in Carrier and Wei, arXiv:cond-mat/0403409), while its gaps are usually too narrow, and its spin splittings have had only one test against measurement (Sakano et al., arXiv:1205.3005)."}, "notes": ["The bands, and so the gap, were made self-consistent with spin–orbit coupling, with no atom moved.", "Coordinates of k are in the reciprocal axes of the conventional cell.", "The remaining notes are on the crystal's structure and ground state.", "The gap in r²SCAN+rVV10 is typically 20 to 30% too narrow, by our tests."], "structure": {"cell": {"a": 5.322, "b": 6.574, "c": 8.725, "alpha": 95.52, "beta": 94.21, "gamma": 108.46}, "sites": [["S", "1a", 0, 0, 0], ["S", "1a", 0.1665, 0.5193, 0.6301], ["S", "1a", 0.5753, 0.0433, 0.4188], ["S", "1a", 0.8228, 0.5541, 0.058], ["Br", "1a", 0.2985, 0.9935, 0.725], ["Br", "1a", 0.5236, 0.5792, 0.3347], ["O", "1a", 0.0525, 0.0742, 0.161], ["O", "1a", 0.0817, 0.5449, 0.0397], ["O", "1a", 0.1713, 0.532, 0.4603], ["O", "1a", 0.2528, 0.9613, 0.9455], ["O", "1a", 0.3022, 0.3819, 0.6886], ["O", "1a", 0.3203, 0.0164, 0.4914], ["O", "1a", 0.3949, 0.7574, 0.7107], ["O", "1a", 0.4775, 0.8257, 0.2846], ["O", "1a", 0.5836, 0.3827, 0.0082], ["O", "1a", 0.6171, 0.2109, 0.3204], ["O", "1a", 0.7884, 0.0284, 0.5205], ["O", "1a", 0.7801, 0.7534, 0.9782], ["O", "1a", 0.84, 0.6353, 0.2377], ["O", "1a", 0.8834, 0.1002, 0.8912], ["O", "1a", 0.9132, 0.5159, 0.6755]], "relaxed_in": "r²SCAN+rVV10", "starting_structure": "a guess, made by putting other elements into another crystal's structure, and relaxing or resizing it with learned potentials"}, "values": {"r²SCAN_gap_without_the_coupling_eV": 2.92, "r²SCAN_gap_with_the_coupling_eV": 2.9, "valence_top_at": "near k = (−0.08, 0.19, 0.4)", "conduction_bottom_at": "near k = (−0.37, 0.5, 0.38)", "valence_spin_splitting_meV": 4, "conduction_spin_splitting_meV": 4}, "ground_state": {"method": "r²SCAN+rVV10", "program": "dft", "energy_above_hull_meV_per_atom": 37, "magnetic_order": "none"}, "notes_on_the_results": {"notes": ["Without the coupling, neither edge is a threefold level that lies clear of the other bands, so no split-off energy is given.", "Spins at the valence edge: the band's two branches lie 4.0 meV apart. The edge lies 0.195 Å⁻¹ from the zone-boundary point k = (0, 0, 0.5), where time reversal makes them meet, and 5.4 meV higher than the band there. That is more than the splitting, so the edge has been moved by something else, and no linear coefficient describes it.", "Spins at the conduction edge: the band's two branches lie 4.2 meV apart. The edge lies 0.172 Å⁻¹ from the zone-boundary point k = (−0.5, 0.5, 0.5), where time reversal makes them meet, and 5.4 meV lower than the band there. That is more than the splitting, so the edge has been moved by something else, and no linear coefficient describes it. Close to that point the band's branches part by 2αk, with α of 0.08 eV Å roughly along [1 3 0] and next to nothing across it, which doesn't count as the edge's."]}, "run_times": {"this_property": ["r²SCAN single point (21 atoms, 40 k-points): 23 s on 4 vCPUs (Intel Xeon).", "r²SCAN single point (21 atoms, 140 k-points): 33 s on 16 vCPUs (Intel Xeon).", "r²SCAN single point with band energies, 3 runs (21 atoms, 40 k-points): from 5 s (bands at 30 k-points) to 30 s (bands at 130 k-points) on 16 vCPUs, summing to 53 s.", "r²SCAN+SOC single point with band energies (21 atoms, 40 k-points, with a search for the band edges over many further k-points): 1.8 min on 16 vCPUs (Intel Xeon).", "Together these used 54 vCPU-minutes."]}}